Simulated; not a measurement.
{"formula": "Ti6PtSb2", "space_group": "P-62m", "property": "relaxed structure and formation energy", "method": {"name": "r²SCAN", "program": "dft", "known_error": "On compounds other than oxides and halides in our tests, it missed measured formation enthalpies by 0.06 eV per atom and volumes by 1.6% on average. Its competing phases and elements may have used any of our builds. Put on one zero, their energies agreed within 0.13 meV per atom in nine of ten, but about one magnetic run in fifty ended in another state."}, "notes": ["A learned potential took the relaxation's first steps, and DFT finished it. No distortion of lower symmetry was looked for, except any that an order of spins or orbitals brings, so the crystal may be unstable against one.", "The values with spin–orbit coupling rest on a further run, with no atom moved. All the others leave it out.", "The hull is built from a list of measured and predicted phases of these elements, in the same method. Most of those were relaxed by a learned potential and then loosely by DFT, which in a few left the potential's cell as it was.", "In our tests the cohesive energies of 22 transition metals missed by 0.4 eV per atom on average, and a compound carries its elements' errors in proportion.", "The states at the Fermi level are averaged over about 0.1 eV.", "A label such as Ti1 counts that element's sites, in the structure's order.", "The formation energy is relative to ω-Ti (lower in r²SCAN than its usual form), fcc Pt and rhombohedral Sb.", "Our list of phases has no other structure of this formula, so none was compared."], "values": {"formation_energy_eV_per_atom": -0.615, "energy_above_hull_meV_per_atom": 29, "cohesive_energy_eV_per_atom": 4.93, "band_gap_eV": 0.0, "states_at_fermi_level_per_eV_per_atom": 0.77, "unenhanced_sommerfeld_coefficient_mJ_per_K2_per_mol_of_atoms": 1.81, "density_g_per_cm3": 7.41, "volume_Å3_per_atom": 18.08, "magnetic_order": "none", "formation_energy_with_spin_orbit_eV_per_atom": -0.618, "band_gap_with_spin_orbit_eV": 0.0, "states_at_fermi_level_with_spin_orbit_per_eV_per_atom": 0.77, "dimensions_of_bonding": 3, "is_polar": false, "nearest_neighbours_Å": {"Ti–Pt": 2.55, "Ti–Sb": 2.79}, "neighbours": {"Ti1": "4 Sb at 2.84 Å, 1 Pt at 2.95 Å and 8 Ti (2 at 3.08, 4 at 3.11 and 2 at 3.48 Å)", "Ti2": "2 Pt at 2.55 Å, 2 Sb at 2.79 Å and 10 Ti at 3.08 to 3.48 Å", "Pt": "9 Ti (6 at 2.55 and 3 at 2.95 Å)", "Sb": "9 Ti (3 at 2.79 and 6 at 2.84 Å)"}, "shortest_distances_of_other_pairs_Å": {"Pt–Pt": 3.48, "Sb–Sb": 3.48}, "lowest_mixture_of_other_formulas": [{"formula": "Ti10PtSb5", "space_group": "I422", "share_of_atoms": 0.593, "formation_energy_eV_per_atom": -0.636, "structure_is_by_analogy": true}, {"formula": "Ti3Pt", "space_group": "Pm-3n", "share_of_atoms": 0.296, "formation_energy_eV_per_atom": -0.694, "structure_is_from": "the Materials Project"}, {"formula": "Ti2Sb", "space_group": "Cmce", "share_of_atoms": 0.111, "formation_energy_eV_per_atom": -0.551, "structure_is_from": "our own calculations"}], "energy_above_that_mixture_meV_per_atom": 29}, "structure": {"cell": {"a": 7.347, "c": 3.481}, "sites": [["Ti", "3f", 0.4012, 0, 0], ["Ti", "3g", 0.7472, 0, 0.5], ["Pt", "1a", 0, 0, 0], ["Sb", "2d", "1/3", "2/3", 0.5]], "relaxed_in": "r²SCAN", "before_relaxation": {"source": "a calculated one from the Alexandria database", "space_group": "P-62m", "cell": {"a": 7.387, "c": 3.476}, "sites": [["Ti", "3f", 0.3993, 0, 0], ["Ti", "3g", 0.7462, 0, 0.5], ["Pt", "1a", 0, 0, 0], ["Sb", "2d", "1/3", "2/3", 0.5]]}}, "notes_on_the_results": {"notes": ["The relaxed crystal is itself among the listed phases, one built by analogy with a form of Zr₆PtSb₂.", "No lower state came from starting with parallel or opposed spins. The first, coarse run had moments, which died in the relaxation."]}, "run_times": {"relaxation_and_ground_state": ["The learned potential PET-MAD, first guess at the structure, which DFT may not use (9 atoms): 12 s on 4 vCPUs (AMD EPYC).", "r²SCAN single point, 10 runs (9 atoms): from 7 s (360 k-points, light settings) to 31 s (250 k-points, spin-polarised, light settings) on 4 vCPUs (AMD EPYC), summing to 3.1 min.", "r²SCAN single point, 2 runs (18 atoms, spin-polarised, light settings): 25 s (5×5×5 k-mesh) and 39 s (180 k-points) on 16 vCPUs (AMD EPYC).", "r²SCAN relaxation, 2 runs (9 atoms, 275 k-points, spin-polarised, 5 steps): 15 s each on 16 vCPUs (AMD EPYC).", "r²SCAN single point with band energies (9 atoms, 297 k-points, bands at 140 k-points): 10 s on 16 vCPUs (AMD EPYC).", "r²SCAN single point with density of states (9 atoms, 144 k-points, 1,152-point k-mesh for the density of states): 14 s on 4 vCPUs (AMD EPYC).", "r²SCAN+SOC single point with density of states (9 atoms, 144 k-points, 1,152-point k-mesh for the density of states): 22 s on 16 vCPUs (AMD EPYC).", "Together these used 48 vCPU-minutes."]}}